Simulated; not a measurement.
{"material": "P6₃/mmc Sm(0001) on I4/mcm Ta₂Si(101)", "family": "joints between two conductors", "design": {"substrate": "Ta2Si", "film": "Sm", "fit": 1}, "method": "One abrupt interface between two stoichiometric slabs in vacuum, at 0 K, with the film strained to the substrate. Indices are on the axes of each space group's standard setting. Each crystal was relaxed beforehand in r²SCAN+rVV10 in VASP. The learned potential PET-MAD ranked its faces and endings, and with D3 chose the arrangement, and but for magnetic metals and some other magnets set the film's thinning and inner displacements and each slab's far face, which DFT holds as they are. r²SCAN+rVV10 in our DFT code (PAW, 480 eV, dipole correction) relaxed up to 6 Å on each side of the interface, and the same atoms of each slab alone, for up to three pairs of endings. The values are those of the pair with the highest work of separation less the cost of its two cuts, which is the potential's less what the bare slabs gain in DFT.", "check_against_measurements": {"summary": "The works were compared with published values for 30 pairs. The 6 pairs of solid elements, whose values rest on estimated surface energies, were 0.27 J/m² off (root mean square), but the 24 of a metal on a carbide, nitride or boride, mostly measured as liquid drops and then raised by 28% (the median by which the solid metals' calculated surface energies exceed their liquids' measured surface tensions), were 1.3 J/m² too high on average, and their differences hardly beat predicting none (1.15 against 1.26 J/m²). The work functions of 41 faces, nearly all of elements, were 0.31 eV off, and 0.11 eV too low on average. Works between other compounds, and the distance, are unchecked. About a fifth of the library was added after this comparison: most of its magnets, ordered alloys and semimetals, every crystal of over 24 atoms, and those with Pr, Nd or a noble gas.", "properties": {"work of separation": {"bar": "missed, with an error in a change of 1.18 J/m², against a bar of 0.45 and 1.44 for predicting no change", "least_change_taken_as_resolved": "1.45 J/m²"}, "contact potential": {"bar": "missed, with an error in a change of 0.41 eV, against a bar of 0.30 and 0.82 for predicting no change", "least_change_taken_as_resolved": "0.45 eV"}}}, "known_limit": "Where our DFT code holds a lanthanide's 4f shell in the core, it uses pslibrary's PAW files with an added f projector. That projector was set by agreement with VASP, so a repeat in VASP isn't wholly independent.", "warnings": ["The 4f electrons of Sm are held in the core, as for a trivalent atom, by pslibrary's PAW files with an added f projector that was set by agreement with VASP.", "Nothing tests how far the two crystals would react in time, or whether this interface could be grown. Other faces, endings or oxygen contents can give very different values."], "substrate": {"formula": "Ta2Si", "space_group": "I4/mcm", "lattice_lengths_A": [6.152, 6.152, 5.042], "face": "(101)", "cells_in_the_ending": 1, "outer_planes_before_relaxing": "Ta, Si at 0.3 Å, Ta at 0.7 Å, Ta at 1.9 Å", "on_the_relaxed_bare_face": "each element's outermost atom lies at a depth of 0.0 Å for Si and 0.1 Å for Ta", "bare_work_function_eV": 4.07}, "film": {"formula": "Sm", "space_group": "P6_3/mmc", "lattice_lengths_A": [3.631, 3.631, 11.685], "face": "(0001)", "cells_in_the_ending": 1, "outer_planes_before_relaxing": "Sm, Sm at 2.9 Å", "note": "The lattice lengths are the unstrained crystal's, and the bare levels the strained film's.", "bare_work_function_eV": 3.4}, "fit": "11 cells of Sm(0001) on 5 of Ta₂Si(101), with [1-100] along [010], in 122.4 Å² and 134 atoms; the film is strained by −0.4% and −2.2% in the plane and +0.9% along its normal", "values": {"work_of_separation_J_per_m2": 3.23, "shortest_distance_across_A": 2.83, "contact_potential_eV": -0.67}, "standard_errors": {}, "definitions": {"work_of_separation_J_per_m2": "The energy to part the interface into two relaxed slabs, with the film still strained.", "shortest_distance_across_A": "The shortest distance between an atom of the substrate and one of the film.", "contact_potential_eV": "The film's work function less the substrate's, on the bare faces that join."}, "search": ["the learned potential PET-MAD, with D3's dispersion, relaxed 32 placings, and has a work of separation of 3.36 J/m² for this one", "Ta₂Si ends, before relaxing and in one cell of its face, in Ta, Si at 0.3 Å, Ta at 0.7 Å, Ta at 1.9 Å", "Sm ends, before relaxing and in one cell of its face, in Sm, Sm at 2.9 Å", "the potential has no spin, and was given Y in place of Sm"], "other_endings": [], "bonding": "shortest distance across 2.83 Å (Sm–Si, the film's atom first); contacts within 1.17 times their covalent radii and 0.7 Å of both atoms' shortest: Sm–Si 10.6 per nm² at 2.83–3.47 Å, Sm–Ta 19.6 per nm² at 2.92–3.60 Å", "structure": {"cell_A": [[-3.764, 4.867, 0.0], [-17.612, -9.733, 0.0], [0.0, 0.0, 34.56]], "symbols": "Ta Si Ta Ta Si Ta Ta Si Ta Ta Si Ta Ta Si Ta Ta Si Ta Ta Si Ta Ta Si Ta Ta Si Ta Ta Si Ta Ta Si Ta Ta Si Ta Ta Si Ta Ta Si Ta Ta Si Ta Ta Si Ta Ta Si Ta Ta Si Ta Ta Si Ta Ta Si Ta Ta Si Ta Ta Si Ta Ta Si Ta Ta Si Ta Ta Si Ta Ta Si Ta Ta Si Ta Ta Si Ta Ta Si Ta Ta Si Ta Sm Sm Sm Sm Sm Sm Sm Sm Sm Sm Sm Sm Sm Sm Sm Sm Sm Sm Sm Sm Sm Sm Sm Sm Sm Sm Sm Sm Sm Sm Sm Sm Sm Sm Sm Sm Sm Sm Sm Sm Sm Sm Sm Sm", "substrate_atoms": 90, "positions_from_the_learned_potential_A": [[-12.11, -0.3, 6.84], [-15.83, -4.43, 6.76], [-14.46, -2.2, 7.4], [-12.01, -2.77, 8.55], [-10.65, -0.5, 8.92], [-14.46, -4.69, 9.23], [-14.46, -2.19, 10.48], [-11.94, -1.47, 10.83], [-11.88, -4.08, 11.2], [-14.49, -4.7, 12.43], [-13.18, -2.44, 12.78], [-10.66, -1.72, 13.12], [-11.9, -4.11, 14.38], [-14.44, -3.41, 14.73], [-13.05, -1.16, 15.06], [-10.65, -1.83, 16.34], [-15.61, -4.3, 16.84], [-12.98, -3.63, 16.84], [-7.08, -0.3, 6.84], [-10.8, -4.43, 6.76], [-9.43, -2.2, 7.4], [-6.98, -2.77, 8.55], [-5.63, -0.5, 8.92], [-9.43, -4.69, 9.23], [-9.43, -2.19, 10.48], [-6.91, -1.47, 10.83], [-10.62, 0.78, 11.2], [-9.46, -4.7, 12.42], [-8.15, -2.44, 12.79], [-5.64, -1.73, 13.13], [-10.64, 0.76, 14.4], [-9.42, -3.41, 14.69], [-8.07, -1.14, 15.09], [-5.64, -1.71, 16.35], [-10.5, -4.47, 16.73], [-8.03, -3.52, 16.82], [-2.05, -0.3, 6.84], [-9.54, 0.44, 6.76], [-4.4, -2.2, 7.4], [-5.72, 2.1, 8.55], [-4.36, 4.37, 8.92], [-8.17, 0.18, 9.23], [-4.4, -2.19, 10.48], [-5.64, 3.39, 10.83], [-5.59, 0.78, 11.2], [-8.2, 0.17, 12.43], [-6.89, 2.43, 12.78], [-4.38, 3.14, 13.12], [-5.62, 0.75, 14.36], [-8.17, 1.48, 14.71], [-3.03, -1.14, 15.06], [-4.41, 3.11, 16.26], [-9.36, 0.49, 16.77], [-6.8, 1.25, 16.85], [-18.4, -5.16, 6.84], [-4.51, 0.44, 6.76], [-3.13, 2.67, 7.4], [-18.3, -7.63, 8.55], [-16.95, -5.37, 8.92], [-3.14, 0.18, 9.23], [-3.14, 2.68, 10.48], [-18.23, -6.34, 10.83], [-18.17, -8.95, 11.2], [-3.17, 0.17, 12.41], [-19.48, -7.3, 12.77], [-16.96, -6.58, 13.13], [-0.6, 0.77, 14.36], [-3.14, 1.47, 14.68], [-19.39, -6.02, 15.06], [-16.99, -6.58, 16.41], [-4.27, 0.51, 16.7], [-1.71, 1.25, 16.81], [-13.37, -5.16, 6.84], [-17.09, -9.3, 6.76], [-15.72, -7.06, 7.4], [-17.04, -2.77, 8.55], [-11.92, -5.37, 8.92], [-19.49, -4.69, 9.23], [-15.72, -7.06, 10.48], [-13.2, -6.34, 10.83], [-16.91, -4.08, 11.2], [-19.51, -4.69, 12.43], [-14.45, -7.3, 12.8], [-15.69, -1.74, 13.14], [-16.94, -4.1, 14.42], [-15.74, -8.25, 14.71], [-14.41, -6.0, 15.11], [-11.99, -6.57, 16.21], [-16.87, -9.26, 16.68], [-18.14, -3.62, 16.85], [-9.7, 0.17, 27.8], [-8.43, -1.47, 24.99], [-10.41, -1.7, 22.11], [-8.17, -1.24, 18.76], [-9.25, -3.37, 27.8], [-11.74, -0.15, 24.99], [-9.99, -5.39, 22.1], [-11.76, -0.42, 19.12], [-12.11, -5.59, 27.8], [-14.6, -2.36, 24.99], [-16.64, -2.61, 22.12], [-14.7, -2.26, 19.07], [-12.56, -2.05, 27.8], [-11.29, -3.69, 24.99], [-13.37, -4.01, 21.93], [-10.99, -3.57, 19.32], [-14.97, -7.8, 27.8], [-17.46, -4.57, 24.99], [-19.5, -4.94, 22.11], [-17.25, -4.55, 19.47], [-15.42, -4.26, 27.8], [-14.15, -5.9, 24.99], [-16.16, -6.24, 22.12], [-14.17, -5.96, 18.7], [-3.98, 4.59, 27.8], [-2.71, 2.95, 24.99], [-4.75, 2.74, 22.09], [-20.04, -6.4, 18.77], [-18.28, -6.47, 27.8], [-17.01, -8.11, 24.99], [-1.58, 1.31, 21.89], [-16.95, -8.06, 19.24], [-6.84, 2.38, 27.8], [-5.57, 0.74, 24.99], [-7.59, 0.41, 22.06], [-5.23, 0.84, 19.36], [-3.53, 1.05, 27.8], [-2.26, -0.59, 24.99], [-4.32, -0.95, 22.1], [-2.51, -0.95, 18.69], [-6.39, -1.16, 27.8], [-5.12, -2.8, 24.99], [-7.24, -3.1, 22.04], [-9.01, 1.97, 19.24]], "relaxed_positions_A": [[-12.11, -0.3, 6.84], [-15.83, -4.43, 6.76], [-14.46, -2.2, 7.4], [-12.01, -2.77, 8.55], [-10.65, -0.5, 8.92], [-14.46, -4.69, 9.23], [-14.46, -2.19, 10.48], [-11.94, -1.47, 10.83], [-11.88, -4.08, 11.2], [-14.46, -4.71, 12.47], [-13.18, -2.45, 12.81], [-10.66, -1.75, 13.12], [-11.93, -4.11, 14.43], [-14.46, -3.41, 14.77], [-13.09, -1.17, 15.1], [-10.68, -1.86, 16.36], [-15.67, -4.32, 16.86], [-13.04, -3.7, 16.9], [-7.08, -0.3, 6.84], [-10.8, -4.43, 6.76], [-9.43, -2.2, 7.4], [-6.98, -2.77, 8.55], [-5.63, -0.5, 8.92], [-9.43, -4.69, 9.23], [-9.43, -2.19, 10.48], [-6.91, -1.47, 10.83], [-10.62, 0.78, 11.2], [-9.43, -4.71, 12.46], [-8.15, -2.44, 12.8], [-5.64, -1.76, 13.13], [-10.67, 0.77, 14.42], [-9.45, -3.43, 14.71], [-8.13, -1.14, 15.1], [-5.69, -1.75, 16.35], [-10.53, -4.51, 16.82], [-8.09, -3.48, 16.86], [-2.05, -0.3, 6.84], [-9.54, 0.44, 6.76], [-4.4, -2.2, 7.4], [-5.72, 2.1, 8.55], [-4.36, 4.37, 8.92], [-8.17, 0.18, 9.23], [-4.4, -2.19, 10.48], [-5.64, 3.39, 10.83], [-5.59, 0.78, 11.2], [-8.16, 0.16, 12.47], [-6.9, 2.43, 12.8], [-4.38, 3.11, 13.12], [-5.66, 0.76, 14.41], [-8.19, 1.47, 14.75], [-3.07, -1.16, 15.09], [-4.44, 3.07, 16.31], [-9.43, 0.46, 16.82], [-6.85, 1.18, 16.9], [-18.4, -5.16, 6.84], [-4.51, 0.44, 6.76], [-3.13, 2.67, 7.4], [-18.3, -7.63, 8.55], [-16.95, -5.37, 8.92], [-3.14, 0.18, 9.23], [-3.14, 2.68, 10.48], [-18.23, -6.34, 10.83], [-18.17, -8.95, 11.2], [-3.14, 0.17, 12.45], [-19.48, -7.3, 12.79], [-16.97, -6.6, 13.13], [-0.64, 0.78, 14.37], [-3.17, 1.45, 14.72], [-19.43, -6.02, 15.08], [-17.03, -6.6, 16.44], [-4.33, 0.44, 16.75], [-1.8, 1.22, 16.85], [-13.37, -5.16, 6.84], [-17.09, -9.3, 6.76], [-15.72, -7.06, 7.4], [-17.04, -2.77, 8.55], [-11.92, -5.37, 8.92], [-19.49, -4.69, 9.23], [-15.72, -7.06, 10.48], [-13.2, -6.34, 10.83], [-16.91, -4.08, 11.2], [-19.48, -4.7, 12.46], [-14.45, -7.31, 12.82], [-15.7, -1.76, 13.13], [-16.98, -4.09, 14.46], [-15.77, -8.26, 14.75], [-14.47, -6.0, 15.12], [-12.04, -6.57, 16.22], [-16.96, -9.26, 16.7], [-18.21, -3.66, 16.91], [-9.72, 0.15, 27.94], [-8.45, -1.49, 25.13], [-10.46, -1.68, 22.28], [-8.31, -1.22, 18.9], [-9.27, -3.39, 27.94], [-11.76, -0.16, 25.13], [-10.03, -5.38, 22.21], [-11.83, -0.46, 19.12], [-12.13, -5.6, 27.94], [-14.62, -2.38, 25.13], [-16.65, -2.58, 22.25], [-14.81, -2.19, 19.1], [-12.58, -2.06, 27.94], [-11.31, -3.7, 25.13], [-13.41, -3.99, 22.03], [-11.0, -3.5, 19.42], [-14.99, -7.81, 27.94], [-17.48, -4.59, 25.13], [-19.55, -4.95, 22.22], [-17.32, -4.47, 19.66], [-15.44, -4.28, 27.94], [-14.17, -5.92, 25.13], [-16.18, -6.25, 22.25], [-14.32, -5.98, 18.81], [-4.0, 4.57, 27.94], [-2.73, 2.93, 25.13], [-4.77, 2.77, 22.26], [-19.88, -6.33, 18.76], [-18.3, -6.49, 27.94], [-17.03, -8.13, 25.13], [-1.64, 1.31, 22.06], [-17.04, -8.13, 19.36], [-6.86, 2.36, 27.94], [-5.59, 0.72, 25.13], [-7.61, 0.43, 22.19], [-5.14, 0.95, 19.47], [-3.55, 1.03, 27.94], [-2.28, -0.61, 25.13], [-4.33, -0.95, 22.21], [-2.52, -0.99, 18.78], [-6.41, -1.18, 27.94], [-5.14, -2.82, 25.13], [-7.29, -3.12, 22.11], [-9.05, 2.11, 19.3]], "largest_force_eV_per_A": 0.073}, "run_times": ["structure search with the learned potential PET-MAD and D3 (134 atoms): 130 s on 16 vCPUs (Intel Xeon).", "r²SCAN+rVV10 relaxation of a slab in our DFT code, 2 runs (90 to 134 atoms): 102 to 880 s each on 16 vCPUs (AMD EPYC).", "r²SCAN+rVV10 single point of a slab in our DFT code, 2 runs (90 to 134 atoms): 74 to 361 s each on 16 vCPUs (AMD EPYC).", "r²SCAN+rVV10 relaxation of a slab in our DFT code (44 atoms): 218 s on 16 vCPUs (Intel Xeon).", "r²SCAN+rVV10 single point of a slab in our DFT code (44 atoms): 85 s on 16 vCPUs (AMD EPYC)."]}